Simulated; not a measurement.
{"formula": "Ba4Sn3O10", "space_group": "I4/mmm", "property": "point defect", "of": {"defect": "interstitial H"}, "method": {"name": "DD-RSH-CAM supercell at one k-point, with the atoms held where r²SCAN left them after a search in PBEsol, and corrected for its size", "program": "VASP 6.6.1, with our DFT code for the band gap and the permittivities, and pydefect 0.10.1 for the correction", "known_error": "Hydrogen's levels were 0.13 eV from measured ones on average in eight semiconductors, though in wide gaps it came out deep where a shallow state is also seen."}, "notes": ["Charges from +1 to −1 were calculated, in a supercell of 85 atoms whose images lie 9.3 Å apart. There, at one mean-value k-point, away from Γ, VASP relaxed eleven defect structures with PBEsol, and then, with r²SCAN, the best at each charge that the defect held. A relaxation stops, often at its first step in the second functional, once it is predicted to gain under 4 meV more in the first or 8 meV in the second, and that gain is counted. One that runs out of steps may have up to 50 meV left. The size correction (after Kumagai and Oba) uses a static permittivity of 14.9 to 18.6 by axis.", "VASP then ran DD-RSH-CAM on four of the defect's structures and on the perfect cell, with the atoms held. Those are the states that were stable in r²SCAN or might become so, and the hybrid hasn't tested any other charge. The valence-band top is the perfect cell's highest level, moved by r²SCAN's step from its k-point to the true top, and the gap of 4.4 eV is DD-RSH-CAM's by our DFT code. These values leave out spin–orbit coupling, which hardly changes the ground state's gap. DD-RSH-CAM's share of exact exchange falls from 100% at short range to 24% at long range, which is the inverse of the crystal's electronic permittivity, and is half way between at 0.3 Å.", "Only its likeliest places were calculated, so a lower one may have been missed. Only the nearest neighbours are listed, so longer bonds may be left out.", "The remaining notes are on the crystal's structure and ground state.", "The gap of an oxide of Zn, Cd, In or tetravalent Sn in r²SCAN is often half the real one."], "caution": "Some of these results are doubtful; see the notes after them.", "structure": {"cell": {"a": 4.143, "c": 29.83}, "sites": [["Ba", "4e", 0, 0, 0.2969], ["Ba", "4e", 0, 0, 0.4313], ["Sn", "2a", 0, 0, 0], ["Sn", "4e", 0, 0, 0.1387], ["O", "4c", 0, 0.5, 0], ["O", "4e", 0, 0, 0.0692], ["O", "4e", 0, 0, 0.2078], ["O", "8g", 0, 0.5, 0.1379]], "relaxed_in": "r²SCAN", "starting_structure": "a calculated one from the Alexandria database"}, "values": {"host_band_gap_eV": 4.41, "stable_charges": [1, 0], "transition_levels": [{"charges": "+1/0", "above_valence_band_eV": 4.4, "below_conduction_band_eV": 0.01, "kind": "shallow donor"}]}, "ground_state": {"method": "r²SCAN", "program": "our DFT code", "energy_above_hull_meV_per_atom": 0, "magnetic_order": "none"}, "notes_on_the_results": {"notes": ["As the Fermi level rises through the gap, the defect's charge goes from +1 to 0. (+1/0) is shallow: no deeper state of its electron was found, and a hydrogen-like model with a calculated band mass of 0.34 free-electron masses binds it by roughly 0.015 eV. No negative state was found to be stable in the gap (though the crossing (+1/−1) lies only 0.06 eV inside the conduction band).", "Counting from the valence-band top, the study from r²SCAN's energies, in HSE06's gap of 3.1 eV, has (+1/0) shallow, about 0.015 eV from the conduction-band bottom by a hydrogen-like model.", "At a charge of +1, it has 1 O at 0.97 Å.", "These further numbers aren't settled. Another state at a charge of 0 isn't counted, since some of the charge is in a band. If it is counted, then by DD-RSH-CAM's own states, at +1, 0 and −1, (+1/0) lies 0.27 eV inside the conduction band. The energy of so spread an electron depends on the cell. At its one k-point, the perfect crystal's lowest empty level lies 0.80 eV above the conduction-band bottom, and the electron gains up to 0.39 eV by exchange with itself.", "A shallow level's depth isn't the hybrid's own, since the model takes its mass and permittivity from the study in r²SCAN. In our tests on nine oxides of Zn, Cd or main-group metals, DD-RSH-CAM's gap was always wider than the measured one, by 0.7 eV on average. So this gap may be too wide, and levels may lie nearer one edge or both than is given."]}, "run_times": {"this_property": ["Our DFT code, r²SCAN DFPT permittivity and Born charges with their ground state (17 atoms, 81 k-points, further k-points of its own for the field's response): 18 s on 16 vCPUs (AMD EPYC).", "Our DFT code, RPA@r²SCAN dielectric matrix at one q-point with its ground state (17 atoms, 9 k-points, 1,068 empty bands, 150 eV screening cutoff): 47 s on 16 vCPUs (AMD EPYC).", "Our DFT code, DD-RSH-CAM single point (17 atoms, 49 k-points): 71 s on 16 vCPUs (AMD EPYC).", "Our DFT code, DD-RSH-CAM's screened stand-in single point with band energies (17 atoms, 49 k-points, bands at 2 k-points): 2.1 min on 16 vCPUs (AMD EPYC).", "Our DFT code, r²SCAN single point (17 atoms, 49 k-points): 8 s on 4 vCPUs (AMD EPYC).", "Our DFT code, HSE06 single point with band energies (17 atoms, 49 k-points, bands at 2 k-points): 71 s on 16 vCPUs (AMD EPYC).", "Our DFT code, r²SCAN single point with band energies (17 atoms, 81 k-points, bands at 4 k-points): 13 s on 4 vCPUs (AMD EPYC).", "Our DFT code, r²SCAN DFPT Γ-point phonons, permittivity and Born charges with their ground state (17 atoms, 81 k-points, further k-points of its own for the field's response): 46 s on 16 vCPUs (AMD EPYC).", "pydefect, finite-size charge corrections, 14 runs: 2 to 3 s each on 4 vCPUs (AMD EPYC), summing to 36 s.", "Its runs, timed or not, include those on the perfect crystal, and the semilocal search for the defect's structures."]}}